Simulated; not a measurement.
{"formula": "BaZn2Ti2O7", "space_group": "Imm2", "property": "orbital make-up of the electronic states", "method": {"name": "r²SCAN, with Löwdin's projections of the states", "program": "our DFT code", "known_error": "In our tests on 61 crystals, our DFT code and VASP agreed within 0.05 eV on a centre and 1 point on a share nine times in ten, but another choice of orbitals often changes a share by 10 to 60% of itself, and typically moves a centre by 0.1 eV, or by 0.3 for an early metal's d and 0.7 for a metal's p."}, "notes": ["Our DFT code projects the states on free atoms' orbitals, made orthogonal by Löwdin's method, and our own script averages over energy, so counts and shares are approximate.", "A shell's centre is the mean energy of the middle 80% of its filled states, over all its element's atoms, and its marks are the means around their 10% and 90% points. Its count includes its share of the bonds, so a formally empty shell has one too.", "What a shell has below the lowest energy that is counted, as in the 2s bands of N, O and F, is left out, so its count can be short.", "In our tests against measurement (in arXiv:1505.05245 and arXiv:2007.11150), r²SCAN put the d states of Zn and Cd 1.6 to 3.2 eV too high.", "Energies are from the valence-band top, and states are counted down to −12 eV, or −17 for Ba 5p and Zn 3d. A shell may have gaps between its marks, so its centre is a mean and needn't be a level. Weight in a distant band can pull a mark far out, and the centre too.", "The shares of the highest filled and the lowest empty state are means over any states that are degenerate with them. Those within 0.3 eV can differ, since a flatter band nearby can outweigh that state.", "The rest of the states lies in shells that aren't named, such as most elements' outer s, or in no orbital, as between the atoms. Most metals' empty p shells aren't projected on, so their neighbours' counts and shares take in part of that weight.", "The empty d shell of Ba is projected on for the shares, and not for the counts.", "The d shell of Ba is wide enough to take in part of the neighbours' states, so its weight in the filled states can be too high.", "These states are calculated without spin–orbit coupling, which would split Ba 5p.", "The remaining notes are on the crystal's structure and ground state.", "The gap in r²SCAN is typically 20 to 30% too narrow, by our tests."], "values": {"filled_shells": {"Ba 5p": {"electrons_per_atom": 5.9, "centre_eV": -10.81, "lower_mark_eV": -11.1, "upper_mark_eV": -9.4}, "Zn 3d": {"electrons_per_atom": 9.9, "centre_eV": -4.75, "lower_mark_eV": -5.7, "upper_mark_eV": -2.5}, "Ti 3d": {"electrons_per_atom": 2.0, "centre_eV": -3.35, "lower_mark_eV": -5.0, "upper_mark_eV": -1.8}, "O 2p": {"electrons_per_atom": 5.1, "centre_eV": -2.66, "lower_mark_eV": -5.1, "upper_mark_eV": -0.9}}, "shares_within_0.3_eV_of_the_valence_band_top_percent": {"O 2p": 91, "Zn 3d": 6, "Ti 3d": 1, "the rest": 2}, "shares_within_0.3_eV_of_the_conduction_band_bottom_percent": {"Ti 3d": 90, "O 2p": 5, "Ba 5d": 1, "the rest": 3}, "shares_of_the_highest_filled_state_percent": {"O 2p": 91, "Zn 3d": 7, "Ti 3d": 1, "the rest": 1}, "shares_of_the_lowest_empty_state_percent": {"Ti 3d": 93, "O 2p": 5, "Ba 5d": 1}}, "structure": {"cell": {"a": 3.765, "b": 16.279, "c": 4.946}, "sites": [["Ba", "2a", 0, 0, 0], ["Zn", "4d", 0, 0.2658, 0.4761], ["Ti", "4d", 0, 0.3856, 0.9916], ["O", "2b", 0, 0.5, 0.8976], ["O", "4d", 0, 0.1189, 0.4083], ["O", "4d", 0, 0.2683, 0.8793], ["O", "4d", 0, 0.3842, 0.352]], "relaxed_in": "r²SCAN", "starting_structure": "a calculated one from the Alexandria database"}, "ground_state": {"method": "r²SCAN", "program": "our DFT code", "energy_above_hull_meV_per_atom": 59, "magnetic_order": "none"}, "notes_on_the_results": {"notes": ["The highest energy at which Ba 5p holds most of the states is −10.51 eV, and the next band begins 4.30 eV above that."]}, "run_times": {"this_property": ["Our DFT code, r²SCAN single point with density of states, 2 runs (12 atoms, 7×7×7 k-mesh, 15×15×15 k-mesh for the density of states): 47 to 50 s each on 16 vCPUs (AMD EPYC).", "Of these, the runs added for the analysis of the shells (methods run: r²SCAN) used 13 vCPU-minutes.", "Of these, the runs added for the analysis of the band edges (methods run: r²SCAN) used 13 vCPU-minutes.", "A calculation may also rest on runs that weren't added for it."]}}